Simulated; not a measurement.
{"film": "amorphous Sn–Zn oxide (Sn:Zn = 1:1)", "defect": "a proton", "series": "Protons in whole cells of amorphous oxides, from film to film", "method": "Plane-wave PAW DFT in our DFT code, at the one k-point (¼, ¼, ¼) and at the film's own fixed lattice. r²SCAN found the structures, with the middle of a smooth cutoff at 330 eV in the searches and then at 540 eV. HSE06, DD-PBE0 and HISS are single points at those structures, at 510 eV. DD-PBE0 has 1/ε∞ = 0.263 of exact exchange, by the film's calculated ε∞, and HISS is a double range-separated hybrid. An even number of electrons was relaxed without spin, and then tested for a lower magnetic state in r²SCAN, but not in the hybrids. \"HSE06, relaxed\" has each structure converged again in HSE06. The search alone was at the k-point (½, ½, ½). A site is named by the metals about its O in the perfect film. The proton was relaxed from three starts on every O, and from more on the lower ones, with no anneal of the film. The hydride was relaxed in holes throughout the cell, and again about the lowest. A minimum or a hop wasn't kept if its atoms that move over 0.5 Å are 20 or more, and form a chain across the cell, and so join their own images. A glass can relax for good when it's disturbed. So at low or limiting minima the defect was undone and the film relaxed, and any gain of over 0.05 eV was added back there, and at each minimum that is nearer to that film than to the first. That test can miss a gain, so a low site may still owe some of its depth to one. It can also find a gain that a form hadn't taken, which puts that form too high. At −1, H was also searched throughout the cell as a hydroxyl beside two electrons that metals trap, mostly by drawing two metals together as the O between them made way, or by making room for a lone pair on any Sn, Sb or Ge. That search was at (¼, ¼, ¼), and passed over any form whose undoing left the glass itself lower. Each such form has its own correction for images. It had no hops, so how fast it arises is unknown. The table's energies are r²SCAN single points at 540 eV on the search's structures. An O's lowest minimum may also be one that the search for hops came upon, and the low sites were searched hardest. The cell's lowest were relaxed again at 540 eV. A formation energy has the Fermi level at the same method's conduction edge, with the atoms at rest, counts O from ½O₂ and H from ½H₂, and has Kumagai and Oba's correction for a charge's images, as the mean over the cell's converged structures at that charge. The level is the Fermi level at which the lowest forms that were found at the two charges tie, wherever they lie in the cell. It's counted from that edge, so one in the gap is negative. Lengths, charges and harmonic wavenumbers are r²SCAN's. A metal counts as bonded to O and to H within 2.6 and 2.35 Å for Sn and 2.5 and 2.25 Å for Zn. A bond to O is broken or made if it passes that by 0.15 Å on both sides.", "film's_making": "The film is modelled by 6 cubic and periodic cells of 155 atoms, with no surface and no hydrogen of their own. They're fully oxidised (Sn at +4, Zn at +2), so no cation dopes them, and they have no carriers. A learned potential cooled each from a melt, at 30 K/ps from 1,900 to 700 K, at no pressure. Its cations began mixed at random, and cells so small can't show whether they would separate. r²SCAN relaxed the cells to zero pressure, though a cube keeps a shear stress, mostly of 1 to 2 GPa, and aged them: it put a vacancy (neutral, and +2) or a proton at each O, or a hydride beside each metal atom, relaxed, undid that and relaxed again, and kept forms that were over 0.04 eV lower with no O–O or metal–metal bond. A wider search can still find lower ones. A sputtered or ALD film isn't made so, and its structure may differ.", "known_errors": "The following tests are of the same methods in amorphous In–Ga–Zn oxides, and not in this film. In six cells of different compositions, r²SCAN's search for the proton went on with more starts at every O and about 70% more hops, which lowered the lowest site in one, by 0.06 eV. An anneal by a learned potential, of 32 ps at up to 900 K, then led to a deeper site in two, by 0.12 and 0.18 eV (9 and 15% of the long-range barrier), or in all six, by up to 0.5, if changes that span the cell count. None of those cells was of lowered density. Some of a site's depth in a hybrid may be a gain of the film's that r²SCAN lacks. The remaining tests were of defects at single sites in such films. Forms in five compositions were relaxed again in cells eight times as large, in r²SCAN at the lower cutoff and with no new search. Some bare vacancies then gave their electrons to the band, and fell by 0.4 to 1.5 eV (30% of r²SCAN's gap or more), so the small cell can hold forms that a film wouldn't. They were all three neutral ones whose filled level lay within 0.3 eV of the conduction edge, three of 13 from there to 0.7, and seven of nine at +1 within 0.6, but none of 13 deeper forms. With electrons kept at the defect, 39 levels moved by 0.05 eV (root mean square; 4% of that gap), and 81 formation energies by 0.06, but 20 others, in which more than five atoms move over 0.5 Å, by 0.18 (15%). At the same structures, 16 r²SCAN levels differed in VASP by 0.04 eV, and 40 formation energies by 0.07 (root mean squares; 3 and 5% of the gap). From each method's conduction edge, 29 levels lay on average 0.57 eV higher in r²SCAN than in the RPA with G₀W₀'s edge, and 0.40 higher in HSE06 (19 and 14% of G₀W₀'s gap). DD-PBE0's and HISS's differed from the RPA's by 2 and 5% of it (root mean squares), though their gaps are 17% wider. Those tests were made before the hydroxyl was searched at −1. With about twice the starts its energy stayed within 0.05 eV at 17 of 24 sites, fell at six, by up to 0.3 eV (about 25% of r²SCAN's gap), and rose at one, by 0.4. A site then also starts from the whole cell's other minima, which lowered about one in eight, by a median of 0.3 eV and up to 1.2. Others may be missed by as much. In cells eight times as large, 20 forms with two electrons trapped beside one H were relaxed again too. Five of the nine whose filled level lay over r²SCAN's conduction edge or within 0.3 eV of it gave them to the band, but none of 11 deeper ones. With their electrons kept, their levels moved by 0.05 eV (root mean square; 3% of r²SCAN's gap). With the hydroxyl, 13 r²SCAN levels differed in VASP by 0.02 eV (2% of the gap), and 11 lay on average 0.57 eV over the RPA's, HSE06's 0.36 over, DD-PBE0's 0.04 under and HISS's 0.06 over (19, 12, 1 and 2% of G₀W₀'s gap). The correction for images puts its whole charge at the H, which by a model of two point charges lowers its level by about 0.02 eV.", "lab_check": "Nothing that this method gives for defects in this film has been checked against measurements. Against six measured amorphous oxides with Sn or Mg, HSE06's gaps were on average 31% too narrow, and HISS's and DD-PBE0's 12 and 15% off (root mean squares). What follows is of the same method in oxides of In, Ga and Zn alone. We found no measured thermodynamic level or formation energy of this defect in an amorphous film, so those and their trends with composition are unchecked. r²SCAN and HSE06 make H a shallow donor in crystalline ZnO, In₂O₃ and β-Ga₂O₃, as H or muonium is observed to be, while DD-PBE0 and HISS put its (+1/−1) level 0.3 eV under β-Ga₂O₃'s conduction edge. In dense amorphous InGaZnO₄ each method makes the lowest H⁺ stabler than the lowest H⁻ up to the conduction edge, in all eight cells, and in HSE06 no neutral atom was stable at any of 58 sites, as measured carriers and muons imply. A hydroxyl beside two trapped electrons, which was searched after that check, is stabler than the cell's lowest H⁺ at the edge in one of them in DD-PBE0 and HISS, and in none in r²SCAN or HSE06. With no bar set, H⁻'s filled level there (at the 50 or so sites where it stood out from the valence band) was on average 27% shallower in HSE06 than a measured state that grows with H but may be OH's, and 3 to 6% deeper in HISS and DD-PBE0. Five of hydrogen's harmonic wavenumbers in crystalline ZnO and In₂O₃ were 5.3% from measured ones in r²SCAN (root mean square, with the stretches' anharmonicity taken out), which just misses our bar of 5%. HSE06's gap of amorphous InGaZnO₄ is 21% under measured ones, and DD-PBE0's and HISS's are 8 to 9% over.", "cell": {"name": "cell 5", "atoms": "Sn31 Zn31 O93", "side_Å": 12.52, "film's_density_g/cm³": 6.2, "defects_per_cm³": "5e+20"}, "table_in_r²SCAN": {"columns": "the O and its metals; and at its lowest minimum, H's distances to that O and to the next in Å, the furthest move of an atom of the film in Å, and the energy. Energies are in eV, over the table's lowest.", "rows": ["62 SnZn3 1.040 1.59 1.2 1.47", "63 Sn2Zn 1.006 1.56 0.4 0.61", "64 Sn2Zn 1.042 1.52 0.6 0.42", "65 Sn2Zn2 0.979 1.78 1.5 0.30", "66 Zn3 0.983 1.73 0.3 0.31", "67 Sn2Zn2 1.009 1.60 1.1 1.53", "68 Sn2Zn2 0.979 2.16 0.9 1.31", "69 SnZn3 1.002 1.56 1.1 0.68", "70 Sn2Zn2 0.978 2.09 0.8 1.02", "71 Sn2Zn 0.985 2.06 0.4 1.44", "72 SnZn2 0.970 2.55 0.5 0.68", "73 Sn2Zn 0.968 2.48 0.5 0.53", "74 SnZn3 0.998 1.74 0.4 0.61", "75 Sn3 1.007 1.61 0.3 1.18", "76 Sn2Zn2 0.965 2.41 1.2 0.86", "77 SnZn2 1.043 1.43 1.6 0.33", "79 Sn3 0.969 2.46 0.2 1.15", "80 Sn3Zn 0.979 2.02 0.7 0.56", "81 Sn2Zn 1.020 1.56 0.7 0.17", "82 Sn3 1.036 1.47 0.6 0.61", "83 Sn2Zn 1.028 1.51 0.4 0.51", "84 SnZn2 0.996 1.71 2.1 0.11", "85 Sn3 0.983 1.90 1.1 0.59", "86 SnZn2 0.998 1.66 1.5 0.09", "87 Sn3 0.998 1.69 0.3 1.62", "88 Sn2Zn 0.986 1.92 0.3 0.61", "89 Sn2Zn2 0.979 1.95 0.7 0.91", "90 Sn2Zn 0.986 2.05 0.2 0.70", "91 SnZn2 0.975 2.21 0.9 0.51", "92 Sn2Zn 0.970 2.40 1.6 0.60", "93 Sn2Zn 0.975 2.28 0.3 0.46", "94 Sn3 0.983 1.83 0.3 1.06", "95 Sn2Zn 0.981 2.01 0.8 0.89", "96 Sn2Zn 0.976 2.41 0.6 0.98", "97 Sn3Zn 0.978 2.33 1.2 1.28", "98 SnZn2 1.004 1.66 0.7 0.00", "99 Sn3 0.971 2.42 0.6 1.20", "100 Sn3 0.977 2.15 1.3 1.10", "101 Sn2Zn 0.980 1.97 1.6 0.53", "102 SnZn2 0.991 1.82 0.9 0.42", "103 Sn2Zn2 0.969 2.65 1.0 1.02", "104 SnZn2 0.980 2.21 0.3 0.76", "105 Sn2Zn 0.997 1.63 0.8 0.51", "106 SnZn3 0.972 2.25 0.6 0.91", "107 SnZn2 0.977 2.23 0.5 0.75", "108 SnZn3 0.994 1.60 0.8 0.53", "109 SnZn3 0.985 2.00 1.1 0.55", "110 Sn2Zn 1.018 1.48 1.4 0.39", "111 Sn3Zn 0.975 1.96 0.5 1.21", "112 Sn2Zn 1.022 1.55 1.1 0.89", "113 SnZn2 0.973 1.88 1.3 0.49", "114 Sn3 1.033 1.46 0.9 1.00", "115 Sn2Zn 1.011 1.68 0.7 0.62", "116 Sn3Zn 0.974 2.56 1.9 1.37", "117 Sn3 0.989 2.00 1.4 0.75", "118 Sn3Zn 0.975 2.33 0.7 0.83", "119 Sn2Zn 0.989 1.87 0.8 0.59", "120 Sn2Zn 0.989 1.88 0.5 0.77", "121 Sn2Zn 0.970 2.13 1.4 0.63", "122 Sn2Zn2 0.980 2.26 1.5 1.02", "123 Sn2Zn2 1.007 1.71 1.0 0.47", "124 Sn2Zn 1.006 1.85 0.7 1.09", "125 Sn2Zn2 1.035 1.50 0.7 0.76", "126 SnZn3 0.988 1.98 0.8 0.86", "127 Sn2Zn 0.972 2.38 1.0 0.71", "128 Sn2Zn 0.974 2.38 1.7 0.37", "129 Sn2Zn 0.974 2.08 0.5 0.97", "130 Sn2Zn2 1.003 1.81 0.7 0.77", "131 SnZn2 0.984 1.75 0.6 0.01", "132 SnZn2 1.026 1.54 0.2 0.40", "133 Sn2 1.039 1.52 0.3 0.12", "134 Sn2Zn2 0.984 1.97 1.0 0.64", "135 SnZn2 1.019 1.62 0.5 0.44", "136 SnZn2 1.018 1.58 0.4 0.17", "137 SnZn3 0.982 1.95 0.8 0.83", "138 Sn2Zn2 0.979 1.72 1.0 2.06", "139 Sn2Zn 0.980 2.06 0.7 0.79", "140 Sn2Zn2 1.038 1.44 1.3 1.37", "141 Sn2Zn 0.979 2.21 0.2 0.88", "142 Sn2Zn 0.975 2.19 0.3 0.82", "143 Sn2Zn 0.972 2.24 0.3 0.46", "144 SnZn2 1.013 1.67 0.7 0.68", "145 Sn3Zn 0.977 1.97 1.5 0.45", "146 Sn3 0.987 1.79 0.5 1.11", "147 Sn2Zn2 1.022 1.59 0.5 1.31", "148 SnZn3 1.021 1.57 1.6 0.77", "149 Sn2Zn 0.994 1.91 0.5 0.88", "150 Sn3 1.012 1.69 1.5 0.99", "151 Sn2Zn 0.991 1.73 0.8 0.81", "152 Sn2Zn2 0.993 1.78 1.0 0.97", "153 Sn2Zn 0.969 2.14 0.7 0.86", "154 Sn2Zn 1.008 1.61 0.9 0.53"], "mean_eV": 0.76, "standard_deviation_eV": 0.38, "mean_by_metals_eV": {"SnZn2": "0.39 at 15 sites", "Sn2Zn": "0.69 at 32 sites", "SnZn3": "0.80 at 9 sites", "Sn3Zn": "0.95 at 6 sites", "Sn2Zn2": "1.02 at 16 sites", "Sn3": "1.03 at 12 sites"}}, "O_on_which_no_minimum_was_kept": {"Sn2Zn2": 1}, "cell's_gap_eV": {"r²SCAN": 1.27, "HSE06": 2.38, "DD-PBE0": 3.2, "HISS": 3.33, "HSE06, relaxed": 2.44}, "lowest_at_charge_+1": [{"site": "O 98 (SnZn2)", "its_metals_in_the_perfect_film_(and_how_many_O_each_has)": "Zn at 1.93 Å (4 O), Sn at 1.94 Å (5 O), Zn at 2.05 Å (4 O)", "hydrogen_is": "a hydroxyl", "hydrogen": [{"nearest_O_Å": 1.002, "next_O_Å": 1.66, "between_those_O_Å": 2.66, "nearest_O's_metals": "Zn at 2.01 Å (4 O), Sn at 2.01 Å (5 O)", "Bader_charge_e": 0.63}], "H's_wavenumbers_cm⁻¹": [2973, 1287, 898], "film's_change": {"furthest_move": "Zn by 0.74 Å", "move_over_0.5_Å": "2 Zn", "bonds_broken": "2 Zn–O", "bonds_made": "2 Zn–O"}, "atoms_within_3.5_Å_xyz": "H 0.00 0.00 0.00; O -0.97 0.22 0.10; O 1.59 -0.34 -0.35; Zn -1.91 -1.55 0.03; Sn -1.20 2.21 0.00; O -0.17 -2.56 0.04; O 0.60 2.30 -1.01; Sn 1.51 0.76 -2.01; O -0.11 -0.27 -2.72; Sn 1.98 -2.26 -0.16; Zn -1.64 -0.19 2.89; O -1.19 1.75 2.57; Zn 2.05 -0.19 2.79; O -2.82 -1.13 1.67", "formation_energy_eV": {"r²SCAN": -1.3, "HSE06": -1.12, "DD-PBE0": -0.77, "HISS": -0.72, "HSE06, relaxed": -1.08}}, {"site": "O 131 (SnZn2)", "its_metals_in_the_perfect_film_(and_how_many_O_each_has)": "Zn at 1.89 Å (4 O), Zn at 1.97 Å (4 O), Sn at 2.02 Å (6 O)", "hydrogen_is": "a hydroxyl", "hydrogen": [{"nearest_O_Å": 0.984, "next_O_Å": 1.75, "between_those_O_Å": 2.67, "nearest_O's_metals": "Zn at 1.94 Å (4 O), Sn at 2.11 Å (6 O)", "Bader_charge_e": 0.62}], "H's_wavenumbers_cm⁻¹": [3343, 1184, 759], "film's_change": {"furthest_move": "Zn by 0.64 Å", "move_over_0.5_Å": "1 Zn and 1 O", "bonds_broken": "1 Zn–O", "bonds_made": "1 Zn–O"}, "atoms_within_3.5_Å_xyz": "H 0.00 0.00 0.00; O 0.70 0.29 0.63; O -1.51 -0.77 -0.41; Zn -0.16 1.32 2.03; O 1.52 -1.50 -1.24; Sn 1.87 -1.46 0.75; Zn -2.42 1.06 0.25; O 0.21 -2.34 1.57; O -0.57 0.20 -2.85; Sn -1.57 -2.51 0.58; Zn 1.25 -0.35 -2.75; O -1.64 2.39 1.36; Sn -2.26 -0.81 -2.29; O 0.28 2.89 -1.71; O -2.26 -1.35 2.10; O -2.77 1.23 -1.72", "formation_energy_eV": {"r²SCAN": -1.29, "HSE06": -1.14, "DD-PBE0": -0.79, "HISS": -0.82, "HSE06, relaxed": -1.09}}, {"site": "O 98 (SnZn2)", "its_metals_in_the_perfect_film_(and_how_many_O_each_has)": "Zn at 1.93 Å (4 O), Sn at 1.94 Å (5 O), Zn at 2.05 Å (4 O)", "hydrogen_is": "a hydroxyl", "hydrogen": [{"nearest_O_Å": 1.006, "next_O_Å": 1.64, "between_those_O_Å": 2.65, "nearest_O's_metals": "Sn at 2.00 Å (6 O), Zn at 2.00 Å (4 O)", "Bader_charge_e": 0.63}], "H's_wavenumbers_cm⁻¹": [2899, 1293, 924], "film's_change": {"furthest_move": "Zn by 0.64 Å", "move_over_0.5_Å": "1 Zn", "bonds_broken": "1 Zn–O", "bonds_made": "1 Zn–O"}, "atoms_within_3.5_Å_xyz": "H 0.00 0.00 0.00; O -0.98 0.21 0.11; O 1.57 -0.34 -0.36; Zn -1.92 -1.55 0.00; Sn -1.24 2.19 -0.03; O -0.17 -2.55 0.01; O 0.57 2.28 -1.01; Sn 1.49 0.76 -2.03; O -0.14 -0.26 -2.74; Sn 1.98 -2.24 -0.17; Zn -1.67 -0.16 2.81; O -1.21 1.79 2.53; Zn 2.04 -0.20 2.78; O -2.84 -1.15 1.62", "formation_energy_eV": {"r²SCAN": -1.28, "HSE06": -1.1, "DD-PBE0": -0.75, "HISS": -0.69, "HSE06, relaxed": -1.06}}], "lowest_H⁻_at_charge_−1,_from_161_starts": [{"hydrogen_is": "H on metal", "hydrogen": [{"nearest_O_Å": 2.496, "its_metals": "Sn at 1.73 Å (5 O)", "Bader_charge_e": -0.38}], "H's_wavenumbers_cm⁻¹": [1839, 768, 623], "film's_change": {"furthest_move": "O by 1.92 Å", "move_over_0.5_Å": "2 O", "bonds_broken": "2 Sn–O", "bonds_made": "1 Sn–O and 2 Zn–O"}, "atoms_within_3.5_Å_xyz": "H 0.00 0.00 0.00; Sn -0.59 1.19 1.11; Zn -1.54 -1.91 -0.43; O -0.06 -2.31 0.95; O -1.17 2.31 -0.58; O 2.46 0.10 1.00; Zn 1.33 -1.03 2.21; O 0.46 0.61 -2.70; O -2.10 -0.58 -1.83; O -0.26 0.03 2.83; O -2.55 0.51 1.18; O 1.69 -1.65 -1.63; Sn 2.33 0.24 -1.75; Sn -1.42 1.25 -2.34; O 0.88 2.43 1.70; O 2.27 2.08 -1.02; Sn 1.14 -3.24 -0.43", "formation_energy_eV": {"r²SCAN": 0.91, "HSE06": 0.79, "DD-PBE0": 0.43, "HISS": 0.48, "HSE06, relaxed": 0.74}}, {"hydrogen_is": "H on metal", "hydrogen": [{"nearest_O_Å": 2.565, "its_metals": "Zn at 1.74 Å (3 O), Sn at 1.89 Å (5 O)", "Bader_charge_e": -0.47}], "H's_wavenumbers_cm⁻¹": [1484, 1030, 706], "film's_change": {"furthest_move": "O by 0.97 Å", "move_over_0.5_Å": "1 O", "bonds_broken": "1 Zn–O", "bonds_made": "1 Zn–O"}, "atoms_within_3.5_Å_xyz": "H 0.00 0.00 0.00; Zn 1.54 0.26 0.76; Sn -0.46 -0.79 -1.66; Zn -1.77 -1.00 1.36; O -0.68 0.07 2.47; O -2.11 -1.34 -0.58; O 1.58 -0.73 -1.99; O -0.49 1.11 -2.36; O 2.05 -1.67 0.81; O 2.28 1.63 -0.52; O -0.79 -2.72 1.16; O 0.13 -2.74 -1.41; O 1.80 1.52 2.24; Sn 1.66 1.31 -2.53", "formation_energy_eV": {"r²SCAN": 1.0, "HSE06": 0.92, "DD-PBE0": 0.56, "HISS": 0.61, "HSE06, relaxed": 0.87}}], "level_(+1/−1)_with_H⁻_alone_at_−1,_from_the_conduction_edge_eV": {"r²SCAN": 1.11, "HSE06": 0.96, "DD-PBE0": 0.61, "HISS": 0.65, "HSE06, relaxed": 0.91}, "methods_agree_on_its_sign": true, "lowest_hydroxyls_beside_two_trapped_electrons_at_charge_−1,_from_354_starts": [{"hydrogen_is": "a hydroxyl", "hydrogen": [{"nearest_O_Å": 0.971, "next_O_Å": 2.0, "between_those_O_Å": 2.81, "nearest_O's_metals": "Zn at 1.90 Å (4 O), Sn at 2.10 Å (4 O)", "Bader_charge_e": 0.61}], "trapped_electrons": {"of_the_highest_filled_level": "Sn with 4 O has 15% (and gains 0.66 e), Sn with 5 O has 9% (and gains 0.43 e)", "closest_of_those_metals": "Sn–Sn at 2.86 Å, against 3.13 in the perfect film"}, "H's_wavenumbers_cm⁻¹": [3615, 981, 539], "film's_change": {"furthest_move": "O by 1.33 Å", "move_over_0.5_Å": "2 O and 2 Zn", "bonds_broken": "4 Sn–O and 1 Zn–O", "bonds_made": "1 Sn–O and 2 Zn–O"}, "atoms_within_3.5_Å_xyz": "H 0.00 0.00 0.00; O -0.08 -0.35 0.90; O 0.00 1.75 -0.96; Zn -0.30 1.18 2.00; O 2.04 -1.62 0.09; Sn -0.62 -2.37 1.16; O -2.54 0.16 -1.04; O -1.90 2.12 1.31; O 2.75 1.35 -0.72; Zn 0.34 1.03 -2.99; Sn 1.45 2.83 0.02; Sn -2.07 2.12 -1.21; O 1.52 2.07 1.91; Zn -1.88 -0.80 -2.63; O -0.17 -0.84 -3.39", "formation_energy_eV": {"r²SCAN": 0.31, "HSE06": 0.23, "DD-PBE0": -0.11, "HISS": 0.08, "HSE06, relaxed": 0.18}, "notes": ["It came from the search at a single site, whose runs are in that one's record."]}, {"hydrogen_is": "a hydroxyl", "hydrogen": [{"nearest_O_Å": 0.982, "next_O_Å": 1.8, "between_those_O_Å": 2.76, "nearest_O's_metals": "Zn at 1.90 Å (4 O), Zn at 2.03 Å (5 O)", "Bader_charge_e": 0.59}], "trapped_electrons": {"of_the_highest_filled_level": "Sn with 4 O has 21% (and gains 0.87 e), Zn with 4 O has 15% (and gains 0.26 e)", "closest_of_those_metals": "Sn–Zn at 2.58 Å, against 3.17 in the perfect film"}, "H's_wavenumbers_cm⁻¹": [3366, 1143, 717], "film's_change": {"furthest_move": "Zn by 1.46 Å", "move_over_0.5_Å": "1 Zn and 5 O", "bonds_broken": "3 Sn–O and 2 Zn–O", "bonds_made": "1 Sn–O and 3 Zn–O"}, "atoms_within_3.5_Å_xyz": "H 0.00 0.00 0.00; O -0.80 0.54 -0.19; O 1.33 -0.89 0.83; Zn 0.02 2.20 -0.61; Zn 0.04 -2.30 0.66; Zn -2.08 -0.02 1.28; O -0.33 0.93 2.55; O 1.71 2.15 0.77; Sn 1.71 0.65 2.22; O -0.32 -2.53 -1.34; O 1.34 -0.15 -2.90; O -3.10 -0.94 -0.11; Zn 3.28 -1.03 0.12; Sn 1.24 -2.10 -2.49", "formation_energy_eV": {"r²SCAN": 0.43, "HSE06": 0.21, "DD-PBE0": -0.14, "HISS": -0.02, "HSE06, relaxed": 0.15}, "notes": ["Here, in r²SCAN, the highest filled level lies over the conduction edge or within 0.3 eV of it, so in a larger cell the band may take its electrons.", "The film doesn't go back once this form is undone, but in r²SCAN stays 0.41 eV over where it began, which could hide a gain of its own."]}, {"hydrogen_is": "a hydroxyl", "hydrogen": [{"nearest_O_Å": 0.973, "next_O_Å": 2.15, "between_those_O_Å": 3.07, "nearest_O's_metals": "Zn at 2.02 Å (5 O), Sn at 2.09 Å (6 O)", "Bader_charge_e": 0.6}], "trapped_electrons": {"of_the_highest_filled_level": "Sn with 3 O has 35% (and gains 1.06 e)"}, "H's_wavenumbers_cm⁻¹": [3600, 926, 662], "film's_change": {"furthest_move": "O by 1.83 Å", "move_over_0.5_Å": "6 O, 3 Zn and 1 Sn", "bonds_broken": "2 Sn–O and 3 Zn–O", "bonds_made": "4 Zn–O"}, "atoms_within_3.5_Å_xyz": "H 0.00 0.00 0.00; O -0.65 0.70 -0.17; O 0.71 -2.03 0.16; Zn -2.00 1.09 1.28; Sn 0.08 2.37 -1.19; Zn -0.37 -1.90 1.85; O -1.99 -0.90 1.67; Zn -1.39 -0.41 -2.40; O 2.02 1.70 -1.22; O -0.16 1.03 -2.78; Sn 1.21 2.05 1.99; O 1.48 -1.22 2.54; O -0.84 1.87 2.62; Sn 2.63 -1.92 1.05; O 3.42 -0.47 -0.16; O -0.45 -2.18 -2.64; Sn 1.18 -2.77 -1.71", "formation_energy_eV": {"r²SCAN": 0.54, "HSE06": 0.47, "DD-PBE0": 0.13, "HISS": 0.4, "HSE06, relaxed": 0.41}}, {"hydrogen_is": "a hydroxyl", "hydrogen": [{"nearest_O_Å": 0.974, "next_O_Å": 2.02, "between_those_O_Å": 2.93, "nearest_O's_metals": "Zn at 1.93 Å (4 O), Sn at 2.14 Å (6 O)", "Bader_charge_e": 0.6}], "trapped_electrons": {"of_the_highest_filled_level": "Sn with 3 O has 27% (and gains 1.04 e)"}, "H's_wavenumbers_cm⁻¹": [3562, 984, 798], "film's_change": {"furthest_move": "Sn by 2.21 Å", "move_over_0.5_Å": "2 Sn and 4 O", "bonds_broken": "5 Sn–O", "bonds_made": "3 Sn–O and 1 Zn–O"}, "atoms_within_3.5_Å_xyz": "H 0.00 0.00 0.00; O 0.76 -0.19 0.58; O -0.99 0.87 -1.52; O -1.25 -1.78 0.52; Zn 2.48 0.02 -0.26; Sn 0.49 -2.17 1.32; Zn -2.50 -0.63 1.30; O 2.05 0.51 -2.20; Zn -0.32 2.82 -1.13; Sn 0.19 0.03 -3.07; Zn -1.24 1.94 2.27; O -2.76 1.27 1.29; O 0.20 2.95 1.47; O 0.79 -2.00 -2.62", "formation_energy_eV": {"r²SCAN": 0.57, "HSE06": 0.46, "DD-PBE0": 0.12, "HISS": 0.35, "HSE06, relaxed": 0.41}, "notes": ["The film doesn't go back once this form is undone, but in r²SCAN stays 1.75 eV over where it began, which could hide a gain of its own."]}], "that_level_with_the_lower_of_H⁻_and_a_hydroxyl_beside_two_trapped_electrons_eV": {"r²SCAN": 0.8, "HSE06": 0.67, "DD-PBE0": 0.32, "HISS": 0.4, "HSE06, relaxed": 0.62}, "methods_agree_on_that_one's_sign": true, "notes": ["The defect was undone at 43 minima of charge +1, and the film gained under 0.05 eV at each."], "run_times": ["rough r²SCAN relaxations of a search, in our DFT code, 169 runs (155 to 156 atoms): 78 to 2,648 s each on 4 vCPUs (AMD EPYC, Intel Xeon).", "r²SCAN single points at the search's sites, with the search for lower states, in our DFT code, 5 runs (156 atoms): 10 to 125 s each on one H100.", "r²SCAN relaxation and single point, in our DFT code, 17 runs (155 to 156 atoms): 170 to 622 s each on 8 vCPUs (AMD EPYC, Intel Xeon).", "single points in HSE06, DD-PBE0, HISS, with the search for lower states, in our DFT code, 31 runs (155 to 156 atoms): 35 to 63 s each on one H100.", "HSE06 relaxation and single point, in our DFT code, 15 runs (155 to 156 atoms): 22 to 32 s each on one H100.", "single points in r²SCAN, HSE06, DD-PBE0, HISS, with the search for lower states, in our DFT code (155 atoms): 114 s on one H100.", "single points in HSE06, with the search for lower states, in our DFT code (155 atoms): 35 s on one H100.", "the whole cell's rough r²SCAN force constants, by finite differences, in our DFT code, 23 runs (156 atoms): 109 to 165 s each on one H100.", "r²SCAN saddle search and single point, in our DFT code, 16 runs (156 atoms): 170 to 713 s each on 8 vCPUs (AMD EPYC, Intel Xeon).", "HSE06 saddle search and single point, in our DFT code, 16 runs (156 atoms): 26 to 42 s each on one H100.", "the molecule H₂ in each method, in our DFT code (2 atoms): 148 s on 8 vCPUs (AMD EPYC).", "r²SCAN force constants by finite differences, in our DFT code, 12 runs (156 atoms): 244 to 979 s each on 8 vCPUs (AMD EPYC, Intel Xeon)."]}